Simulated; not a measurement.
{"formula": "CaSiO3", "space_group": "P-1", "property": "point defect", "of": {"defect": "Li on Ca's site", "site": ["Ca", "2i", 0.4098, 0.768, 0.3525]}, "method": {"name": "r²SCAN supercell at one k-point, searched from several starting structures in PBEsol, corrected for its size, and set against HSE06's band edges, with the energies of the states that are stable or nearly so from a larger supercell of 180 atoms", "program": "VASP 6.6.1, with our DFT code for the band edges and the permittivity, and pydefect 0.10.1 for the correction", "known_error": "Twenty-four acceptors' levels were 0.26 eV from measured ones on average, and mostly too deep, and localised holes were up to 0.8 eV too deep; formation energies were 0.5 eV off for Schottky and Frenkel pairs, nearly all in halides, and a like calculation of neutral oxygen vacancies was 0.8 eV off; those tests had no larger supercell, with which 21 acceptors' error fell from 0.22 to 0.16 eV."}, "notes": ["The remaining notes are on the crystal's structure and ground state.", "A real form can lie above another if it is made at high pressure or temperature. DFT can also misrank two forms, as r²SCAN puts rutile above anatase, and hcp Co above bcc.", "The gap in r²SCAN is typically 20 to 30% too narrow, by our tests."], "caution": "Some of these results are doubtful; see the notes after them.", "structure": {"cell": {"a": 6.654, "b": 6.696, "c": 9.274, "alpha": 69.76, "beta": 83.46, "gamma": 75.98}, "sites": [["Ca", "2i", 0.074, 0.4217, 0.3353], ["Ca", "2i", 0.2378, 0.2553, 0.0006], ["Ca", "2i", 0.4098, 0.768, 0.3525], ["Si", "2i", 0.0432, 0.0218, 0.6986], ["Si", "2i", 0.2704, 0.7737, 0.9844], ["Si", "2i", 0.3929, 0.6609, 0.7063], ["O", "2i", 0.0428, 0.7306, 0.4037], ["O", "2i", 0.1282, 0.6002, 0.0602], ["O", "2i", 0.1367, 0.0044, 0.8627], ["O", "2i", 0.1394, 0.1107, 0.2641], ["O", "2i", 0.2454, 0.9011, 0.6133], ["O", "2i", 0.2677, 0.471, 0.7432], ["O", "2i", 0.3858, 0.8434, 0.0947], ["O", "2i", 0.4124, 0.3836, 0.4058], ["O", "2i", 0.4537, 0.6899, 0.8648]], "relaxed_in": "r²SCAN", "starting_structure": "a measured one from the Crystallography Open Database"}, "values": {"host_band_gap_eV": 6.59, "stable_charges": [1, 0, -1], "transition_levels": [{"charges": "+1/0", "above_valence_band_eV": null, "below_conduction_band_eV": null}, {"charges": "0/-1", "above_valence_band_eV": 1.61, "below_conduction_band_eV": 4.98, "kind": "hole localised at the defect"}], "formation_energy_with_fermi_level_at_valence_band_top_eV": {"+1": 1.79, "0": 1.9, "-1": 3.51}, "formation_energy_with_fermi_level_in_mid_gap_eV": 0.21, "growth_for_these_energies": {"favours_the_defect": "most", "chemical_potentials_from_elements_at_0_K_eV": {"Li": -3.1, "Ca": -6.12}, "in_equilibrium_with": ["O₂ gas at 1000 K and 1 bar", "solid Li₂SiO₃ from the Materials Project", "solid Li₂Ca₂Si₅O₁₃ from the Materials Project"]}, "unpaired_electrons": {"+1": 0, "0": 1, "-1": 0}, "capture_of_a_carrier": {"charge_before": 0, "captures": "electron", "zero_phonon_line_eV": 4.98, "relaxation_energy_eV": 1.33, "mean_phonon_energy_meV": 75, "huang_rhys_factor": 17.6, "classical_barrier_to_nonradiative_capture_eV": 2.51, "emission_peak_if_radiative_eV": 3.65, "emission_width_at_300_K_eV": 0.79}}, "ground_state": {"method": "r²SCAN", "program": "our DFT code", "energy_above_hull_meV_per_atom": 14, "magnetic_order": "none"}, "notes_on_the_results": {"notes": ["Charges from +1 to −1 were calculated, in a supercell of 90 atoms whose images lie 10.5 Å apart. There, at one mean-value k-point, away from Γ, VASP relaxed 128 defect structures with PBEsol, and then, with r²SCAN, the best at each charge that the defect held. A relaxation stops, often at its first step in the second functional, once it is predicted to gain under 4 meV more in the first or 8 meV in the second, and that gain is counted. One that runs out of steps may have up to 50 meV left. The size correction (after Kumagai and Oba) uses a static permittivity of 7.9 to 9.8 by axis. Each of three sites of Ca had its own search through the charges. The numbers here are for the site Ca3, on which the defect costs least in r²SCAN, to within 0.05 eV, at a charge of 0.", "Aligned by the mean electrostatic potential, HSE06's valence-band top lies 0.81 eV below r²SCAN's, and its conduction-band bottom 0.24 eV above r²SCAN's, whose gap is 5.55 eV with the supercell's settings. Unless it is said below, a deep level stays put while those edges move, so its depth changes by that edge's shift.", "With r²SCAN, VASP also relaxed the states that are stable or nearly so in a larger supercell, of 180 atoms whose images lie 13.3 Å apart, and corrected them likewise. That changed their energies by +0.05 eV at +1, 0.00 eV at 0 with the hole trapped and 0.00 eV at −1. The results include those changes, while the structures, the relaxation that follows a capture and any other state's energy are the first cell's. Counting from the valence-band top, the first cell alone gave (+1/0) unsettled at 0.15 eV; (0/−1) at 1.61 eV.", "The level (+1/0) isn't settled, since if the localised hole comes out too deep, it comes out too near the valence band. The crossing (+1/−1) doesn't depend on that, and lies 0.86 eV above the valence-band top. At the level (0/−1) the hole is localised on a single O (one with 2 Ca and 1 Si neighbours). Its energy is taken from the orbital that it empties, in the distorted cell with that orbital filled, since r²SCAN would spread it out, and moves with the valence-band top from r²SCAN to HSE06.", "At a charge of −1, it has 4 O at 1.97 to 2.75 Å, where Ca had 6 O at 2.28 to 2.61 Å (of which 2 O are now 2.72 to 2.85 Å away), and lies 0.6 Å off the site. At a charge of +1, it has 4 O at 1.96 to 2.33 Å, where Ca had 6 O at 2.28 to 2.61 Å (of which 2 O are now 2.84 to 3.39 Å away), and lies 0.8 Å off the site, and 2 O atoms have moved 0.9 to 1.1 Å off their sites. At a charge of 0 the defect has the localised hole. 77% of its orbital is on one O, with 13% on another O nearby. The first O's bond to Si, of 1.59 Å, lengthens by 0.07 Å, and its 2 bonds to Ca, of 2.28 Å, lengthen by 0.14 Å. Farther out, one Li at 2.75 Å moves most, by 0.22 Å outwards.", "At a charge of 0 the defect can capture an electron from the conduction-band bottom, which frees 4.98 eV. The atoms then move, by 2.0 amu^½ Å in mass-weighted distance, and give 1.33 eV to phonons, so the emission peaks at 3.65 eV. Of that relaxation, 0.43 eV is the correction for the cell's size, mostly for the ions' polarisation beyond it. The motion and its forces are only those within the cell. By the forces that set off that motion, the phonons' mean energy is 75 meV, and so the Huang–Rhys factor is 18. That makes the band 0.75 eV wide at half its height in the cold, and 0.79 eV at 300 K. The two states' parabolas cross 2.5 eV up, which is the classical barrier to capture without light. Any error in HSE06's gap passes into these energies. Stiff modes rule the phonons' mean energy, so the Huang–Rhys factor is a lower bound. The electron is taken from its band's edge, though by this method it first traps itself in this crystal, by perhaps 0.19 eV, which would lower the zero-phonon line by as much. In our tests in GaN, this method's emission peaks were 0.15 to 0.9 eV too low.", "The levels on the other sites are only for information, and are from r²SCAN's energies in the first supercell, counted from HSE06's valence-band top. On Ca2 it costs 0.47 eV more in mid-gap, and has (+1/0) unsettled at 0.06 eV; (0/−1) at 1.76 eV. On Ca1 it costs 0.50 eV more in mid-gap, and has (+1/0) at 1.01 eV; (0/−1) at 1.06 eV.", "By this method a hole also traps itself in the perfect crystal, by 0.97 eV, so no more than the rest of its depth binds it to the defect.", "These numbers aren't settled, and are only for information. Counted from the valence-band top, the runs put the level (+1/0) at 0.10 eV.", "O₂ is taken as no richer than at 1000 K and 1 bar, and all else is at 0 K. With the Fermi level less than 3.09 eV below the conduction-band bottom its energy is below zero, so it would form until it had pushed the Fermi level back.", "The charge 0 may not be stable, since its hole moves with a band edge that may lie far beyond HSE06's. This Li has no valence electron left to give once the defect's charge is −1, so at +1 the further holes are on the host's atoms, some of which may have formed a new bond. Only the nearest neighbours are listed, so longer bonds may be left out. An element's sites are numbered in the order in which the structure lists them. HSE06 often makes so wide a gap too narrow, by a few tenths of an eV or, in the widest, by over 2 eV, so levels may lie further from one edge or both than is given, and one just inside the true gap may be missed. The edges' error also passes into the formation energies of charged states, and of those with a shallow or localised carrier.", "The remaining notes are on the crystal's structure and ground state.", "The crystal lies 14 meV per atom above another structure of this formula, a measured one (COD 9005777) in space group P-1 too but with its atoms arranged differently."]}, "run_times": {"this_property": ["Our DFT code, r²SCAN single point (30 atoms, 32 k-points): 10 s on 16 vCPUs (AMD EPYC).", "Our DFT code, HSE06 single point with band energies (30 atoms, 18 k-points, bands at 6 k-points): 2.8 min on 16 vCPUs (AMD EPYC).", "Our DFT code, r²SCAN single point with band energies (30 atoms, 60 k-points, bands at 4 k-points): 13 s on 16 vCPUs (AMD EPYC).", "Our DFT code, r²SCAN DFPT Γ-point phonons, permittivity and Born charges with their ground state (30 atoms, 32 k-points, further k-points of its own for the field's response): 1.9 min on 16 vCPUs (AMD EPYC).", "pydefect, finite-size charge corrections, 154 runs: 2 to 4 s each on 4 vCPUs, summing to 6.3 min.", "Its runs, timed or not, include those on the perfect crystal, and any on an element, but not those behind its hull of competing phases."]}}